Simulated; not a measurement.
{"material": "amorphous SiO₂/largely crystalline HfO₂ with an oxide layer of 50% Sc and 50% Sr", "family": "dipole layers between amorphous silica and largely crystalline hafnia", "design": {"dopant": "Sr", "codopant": "Sc", "share": 50}, "added_cations_1e14_per_cm2": {"Sc": 3.63, "Sr": 3.63}, "method": "Learned potentials made this structure. NEP89 quenched the two films, and PET-MAD relaxed them, and then, with every mass set to 25 u, melted the middle of the stack at 5000 K, held it at 3200 K for 4.5 ps, cooled it to 1400 K in 9 ps and then to 100 K, and relaxed it. r²SCAN at 500 eV (PAW, Γ point, dipole correction) then relaxed it for up to 12 steps, towards 0.12 eV/Å. Atoms tagged 0 stayed where the potentials put them, and those tagged 2 moved as one body. The undoped stacks' and crystalline oxides' values were calculated beforehand in the DFT code, with the same PAW files. A threshold shift is the vacuum step of a blank, which is the same stack with a layer of HfO₂, less this stack's.", "check_against_measurements": "This method missed its check: for six elements, differences between mean shifts were 0.32 V off, where 0.25 was allowed and predicting no change gives 0.44. That supports a large change's direction, and not its size. The other quantities are unchecked. Measured with Sc alone, in other stacks: −0.05 V for a whole film of its oxide, with fixed charge taken out (Adachi et al., ECS Transactions 11(4), 157, 2007). Measured with Sr alone, in other stacks: the most negative of five caps of unknown dose (Kirsch et al., Applied Physics Letters, 2008), whose shifts were 0.25 to 0.6 V in size (Sivasubramani et al., VLSI Symposium 2007).", "limits": "There is no silicon channel, gate metal or fixed charge, and the layer was put at the interface by hand. The potentials have no explicit long-range electrostatics. PET-MAD's energies favour large dipoles more than r²SCAN's do, so it probably exaggerates differences between layers. The slab's free faces can set its gap. The melt's height is fixed by an assumed volume for each oxide, which the added thickness mostly repeats.", "note": "This is one small glass. Its step scatters from glass to glass by 0.6 to 1.2 V, depending on the layer, so only the mean of many is a prediction. A state's shares are as the DFT code divides it among the atoms, and another division would give other shares.", "zero_of_the_shifts": "The blank only adds HfO₂ to HfO₂, which should shift nothing, yet its vacuum step lies 0.26 ± 0.05 V from that of the stack with no layer, for an unknown cause. So the zero of these shifts is unsure by about that much, and those from the blank were mostly more negative than the measured ones.", "threshold_shift_of_all_cells_V": {"mean": -0.715, "standard_error": 0.079, "cells": 128, "mean_from_the_stack_with_no_layer": -0.45}, "r2SCAN": {"vacuum_step_hafnia_less_silica_eV": -1.65, "slab_gap_eV": 3.524, "highest_filled_state_shares": {"O": 0.93, "Si": 0.07, "Hf": 0.0, "Sr": 0.0, "Sc": 0.0}, "lowest_empty_state_shares": {"O": 0.49, "Si": 0.01, "Hf": 0.28, "Sr": 0.06, "Sc": 0.16}, "threshold_shift_V": 0.188, "largest_force_left_eV_per_angstrom": 0.093, "dopants": {"Sc": {"effective_coordination_number": 4.89, "oxygen_bond_angstrom": 2.065, "share_of_its_oxygens_on_Si": 0.35, "share_of_its_oxygens_on_Hf": 0.65}, "Sr": {"effective_coordination_number": 4.67, "oxygen_bond_angstrom": 2.504, "share_of_its_oxygens_on_Si": 0.44, "share_of_its_oxygens_on_Hf": 0.61}}, "Si_O_Si_bridges": 42, "oxygens_on_one_Si": 11, "O_O_bonds": 0}, "structure_from_the_learned_potentials": {"cell_angstrom": [10.5, 10.5, 29.0], "elements": "O Si O O O O O O O O O O O Si Si Si O O Si Si O O O O Si Si O Si Si O Si O Si O O O O Si O Si Si O O O Si O O O O O Si O O O O O O O Si O Si O Si O O Si Si Si Si O O O Hf O O Hf Hf O O O O O O O O O O O O Hf O O O Hf O Hf O O O O O O Hf O Hf O O Hf Hf Hf O O Hf O O O Hf Hf O O O O Hf O Hf Hf O Hf O Hf O Hf O O Hf Hf O O O Hf O O O Hf Sr Sc O O Sr O O Sc O O O O Sr O Sr Sc Sc O", "tags": "011001110001000011001101111100011001001110000010100101100001111000110011111211222221112122211112112122211122112122221122112121221122211222111212111111111111111111", "positions_angstrom": [[9.02, 7.674, 6.15], [7.89, 0.112, 11.655], [3.042, 6.469, 11.086], [6.569, 7.898, 8.76], [5.704, 0.952, 7.802], [2.411, 9.408, 13.085], [5.279, 2.817, 12.542], [2.585, 1.958, 9.426], [7.184, 9.766, 6.212], [5.627, 4.313, 5.584], [6.888, 3.154, 7.469], [10.081, 3.39, 12.578], [9.786, 10.264, 6.11], [10.114, 6.482, 6.488], [3.222, 9.884, 6.43], [6.782, 3.162, 5.841], [5.67, 6.47, 17.785], [10.48, 7.943, 12.649], [4.653, 4.762, 6.85], [9.652, 3.538, 6.125], [5.576, 6.279, 10.454], [0.643, 6.507, 10.502], [3.261, 10.345, 7.982], [5.717, 2.865, 9.854], [4.548, 6.972, 11.541], [2.068, 6.19, 9.824], [2.219, 10.071, 10.448], [9.938, 7.144, 11.377], [9.175, 4.836, 8.747], [6.327, 1.685, 5.35], [5.993, 0.391, 6.278], [7.229, 9.782, 10.417], [3.278, 9.731, 11.745], [0.166, 2.249, 5.983], [3.303, 5.57, 6.426], [9.232, 5.868, 12.23], [5.41, 5.811, 7.816], [2.508, 6.942, 6.842], [4.056, 0.624, 11.996], [6.402, 2.847, 11.372], [7.845, 8.671, 9.463], [2.224, 7.022, 8.435], [3.272, 8.268, 6.35], [9.987, 6.098, 8.08], [8.67, 9.215, 6.641], [1.891, 0.118, 5.809], [9.439, 0.031, 11.802], [4.352, 3.371, 7.686], [7.379, 1.606, 11.38], [10.084, 5.055, 5.678], [0.534, 0.724, 6.513], [9.653, 4.279, 10.179], [1.067, 7.062, 6.131], [2.346, 4.564, 9.737], [7.44, 4.074, 11.689], [8.748, 9.251, 8.262], [8.274, 3.358, 5.269], [9.363, 3.619, 7.708], [5.638, 2.512, 8.275], [2.717, 2.568, 13.234], [7.32, 9.754, 14.514], [4.518, 1.102, 14.604], [9.069, 4.263, 11.715], [4.597, 10.316, 5.71], [0.81, 0.624, 8.142], [6.348, 6.304, 9.016], [2.344, 3.355, 8.652], [4.125, 1.784, 13.164], [2.168, 0.381, 9.032], [7.698, 5.417, 9.011], [8.808, 7.728, 10.396], [1.638, 3.658, 7.351], [0.2, 7.663, 18.436], [1.11, 5.969, 17.681], [7.259, 8.927, 20.075], [1.984, 0.838, 23.298], [2.038, 10.222, 19.634], [3.586, 6.164, 19.319], [3.733, 7.237, 23.73], [3.733, 10.044, 23.671], [7.232, 10.046, 23.678], [7.235, 1.987, 23.729], [3.734, 4.794, 23.676], [7.27, 0.893, 19.448], [7.308, 3.751, 19.908], [0.21, 6.259, 19.965], [8.974, 4.841, 21.722], [1.943, 8.674, 18.307], [8.983, 7.562, 21.915], [8.983, 0.84, 23.301], [5.482, 10.089, 21.717], [8.581, 8.73, 14.722], [0.505, 5.609, 14.782], [5.508, 10.366, 19.565], [0.149, 3.666, 20.026], [1.984, 6.089, 23.303], [8.93, 8.941, 18.031], [5.629, 8.998, 18.041], [8.973, 10.09, 21.717], [2.027, 1.071, 18.072], [7.232, 4.797, 23.684], [5.483, 4.841, 21.722], [5.485, 0.839, 23.302], [5.233, 3.681, 17.987], [5.438, 5.021, 19.449], [3.82, 8.959, 19.992], [3.734, 1.985, 23.728], [0.235, 3.425, 22.203], [0.389, 2.289, 18.461], [1.885, 5.083, 19.53], [1.981, 4.836, 21.72], [0.236, 0.976, 19.964], [3.736, 8.675, 22.2], [1.985, 2.31, 21.911], [5.484, 7.562, 21.917], [1.981, 10.085, 21.715], [10.012, 5.345, 16.492], [8.92, 4.977, 19.648], [0.232, 10.044, 23.668], [0.235, 7.237, 23.728], [3.785, 0.993, 19.956], [0.154, 8.971, 20.06], [0.234, 8.674, 22.199], [3.428, 8.757, 16.134], [7.234, 3.43, 22.206], [8.988, 10.369, 19.611], [7.235, 7.238, 23.731], [3.735, 3.426, 22.202], [9.535, 0.916, 17.694], [9.577, 9.923, 16.19], [0.236, 1.986, 23.728], [8.982, 6.091, 23.306], [5.486, 2.312, 21.917], [7.183, 6.233, 19.887], [7.206, 7.629, 18.491], [5.485, 6.09, 23.306], [8.984, 2.314, 21.914], [0.233, 4.795, 23.674], [8.394, 5.888, 15.412], [3.705, 2.391, 18.496], [3.733, 3.726, 20.09], [1.984, 7.559, 21.913], [2.011, 3.564, 18.132], [7.233, 8.679, 22.203], [5.976, 6.539, 15.043], [4.757, 10.25, 16.039], [0.65, 0.01, 15.173], [9.49, 3.755, 17.669], [0.66, 1.1, 12.841], [4.818, 6.503, 13.029], [0.15, 8.057, 16.139], [1.823, 8.919, 14.964], [5.031, 0.986, 17.691], [7.06, 10.134, 12.996], [8.93, 6.383, 18.03], [6.048, 9.004, 15.151], [7.243, 2.293, 17.49], [4.36, 8.594, 11.335], [1.77, 4.688, 12.858], [3.866, 7.853, 18.192], [9.615, 6.981, 14.181], [7.843, 0.434, 15.547]]}, "structure_after_r2SCAN": {"cell_angstrom": [10.5, 10.5, 29.0], "elements": "O Si O O O O O O O O O O O Si Si Si O O Si Si O O O O Si Si O Si Si O Si O Si O O O O Si O Si Si O O O Si O O O O O Si O O O O O O O Si O Si O Si O O Si Si Si Si O O O Hf O O Hf Hf O O O O O O O O O O O O Hf O O O Hf O Hf O O O O O O Hf O Hf O O Hf Hf Hf O O Hf O O O Hf Hf O O O O Hf O Hf Hf O Hf O Hf O Hf O O Hf Hf O O O Hf O O O Hf Sr Sc O O Sr O O Sc O O O O Sr O Sr Sc Sc O", "tags": "011001110001000011001101111100011001001110000010100101100001111000110011111211222221112122211112112122211122112122221122112121221122211222111212111111111111111111", "positions_angstrom": [[9.02, 7.674, 6.15], [7.904, 0.242, 11.489], [2.99, 6.532, 11.026], [6.569, 7.898, 8.76], [5.704, 0.952, 7.802], [2.468, 9.521, 13.0], [5.409, 2.796, 12.48], [2.609, 1.95, 9.416], [7.184, 9.766, 6.212], [5.627, 4.313, 5.584], [6.888, 3.154, 7.469], [10.113, 3.483, 12.593], [9.786, 10.264, 6.11], [10.114, 6.482, 6.488], [3.222, 9.884, 6.43], [6.782, 3.162, 5.841], [5.662, 6.625, 17.427], [10.624, 8.014, 12.439], [4.653, 4.762, 6.85], [9.652, 3.538, 6.125], [5.558, 6.268, 10.445], [0.614, 6.421, 10.399], [3.261, 10.345, 7.982], [5.701, 2.95, 9.828], [4.5, 6.962, 11.494], [2.063, 6.154, 9.774], [2.217, 10.047, 10.419], [9.978, 7.175, 11.252], [9.175, 4.836, 8.747], [6.327, 1.685, 5.35], [5.993, 0.391, 6.278], [7.208, 9.86, 10.314], [3.336, 9.765, 11.662], [0.166, 2.249, 5.983], [3.303, 5.57, 6.426], [9.251, 5.959, 12.148], [5.41, 5.811, 7.816], [2.508, 6.942, 6.842], [4.119, 0.664, 11.816], [6.489, 2.926, 11.29], [7.826, 8.696, 9.439], [2.224, 7.022, 8.435], [3.272, 8.268, 6.35], [9.987, 6.098, 8.08], [8.67, 9.215, 6.641], [1.891, 0.118, 5.809], [9.43, 0.042, 11.732], [4.352, 3.371, 7.686], [7.559, 1.764, 11.095], [10.084, 5.055, 5.678], [0.534, 0.724, 6.513], [9.648, 4.258, 10.169], [1.067, 7.062, 6.131], [2.428, 4.553, 9.701], [7.467, 4.168, 11.712], [8.748, 9.251, 8.262], [8.274, 3.358, 5.269], [9.363, 3.619, 7.708], [5.638, 2.512, 8.275], [2.796, 2.619, 13.052], [7.245, 9.822, 14.224], [4.556, 1.127, 14.427], [9.102, 4.338, 11.713], [4.597, 10.316, 5.71], [0.81, 0.624, 8.142], [6.348, 6.304, 9.016], [2.418, 3.342, 8.614], [4.185, 1.809, 12.999], [2.168, 0.381, 9.032], [7.698, 5.417, 9.011], [8.786, 7.76, 10.36], [1.664, 3.641, 7.341], [0.17, 7.824, 18.097], [1.115, 6.147, 17.343], [7.239, 9.111, 19.685], [1.958, 1.029, 22.896], [2.016, 10.405, 19.24], [3.568, 6.33, 18.95], [3.707, 7.428, 23.328], [3.707, 10.235, 23.268], [7.206, 10.237, 23.276], [7.209, 2.178, 23.327], [3.707, 4.986, 23.274], [7.25, 1.079, 19.077], [7.27, 3.927, 19.515], [0.184, 6.431, 19.61], [8.947, 5.032, 21.32], [1.9, 8.842, 17.941], [8.956, 7.754, 21.512], [8.956, 1.032, 22.898], [5.456, 10.28, 21.315], [8.605, 8.934, 14.326], [0.578, 5.759, 14.544], [5.486, 10.559, 19.184], [0.134, 3.839, 19.632], [1.958, 6.28, 22.901], [8.902, 9.099, 17.662], [5.632, 9.169, 17.659], [8.946, 10.281, 21.314], [2.006, 1.23, 17.675], [7.205, 4.988, 23.282], [5.456, 5.032, 21.319], [5.458, 1.031, 22.9], [5.2, 3.863, 17.565], [5.413, 5.187, 19.048], [3.803, 9.148, 19.592], [3.707, 2.176, 23.326], [0.208, 3.617, 21.8], [0.367, 2.444, 18.078], [1.863, 5.248, 19.134], [1.955, 5.028, 21.318], [0.218, 1.156, 19.584], [3.709, 8.866, 21.797], [1.958, 2.501, 21.509], [5.457, 7.753, 21.515], [1.955, 10.277, 21.313], [10.028, 5.45, 16.177], [8.89, 5.133, 19.264], [0.205, 10.236, 23.266], [0.208, 7.428, 23.326], [3.745, 1.182, 19.578], [0.114, 9.157, 19.675], [0.208, 8.865, 21.796], [3.472, 8.88, 15.908], [7.207, 3.622, 21.803], [8.956, 10.553, 19.225], [7.209, 7.43, 23.329], [3.708, 3.617, 21.8], [9.49, 1.084, 17.328], [9.506, 10.08, 15.854], [0.209, 2.177, 23.325], [8.956, 6.282, 22.904], [5.46, 2.504, 21.514], [7.161, 6.411, 19.516], [7.198, 7.794, 18.127], [5.458, 6.281, 22.904], [8.957, 2.505, 21.512], [0.206, 4.986, 23.271], [8.437, 6.031, 15.111], [3.678, 2.557, 18.096], [3.715, 3.896, 19.68], [1.957, 7.751, 21.511], [1.978, 3.73, 17.726], [7.207, 8.87, 21.8], [5.993, 6.465, 14.847], [4.899, 10.27, 15.809], [0.608, 0.202, 14.931], [9.446, 3.875, 17.313], [0.713, 1.202, 12.587], [4.641, 6.404, 12.969], [0.11, 8.225, 15.803], [1.829, 9.113, 14.82], [5.036, 1.146, 17.374], [6.952, 10.411, 12.785], [8.922, 6.54, 17.673], [6.048, 8.918, 14.794], [7.206, 2.44, 17.084], [4.403, 8.591, 11.32], [1.916, 4.789, 12.768], [3.839, 8.014, 17.833], [9.692, 7.188, 13.984], [7.633, 0.459, 15.366]]}, "run_times": ["melt and quench of 2 cells with the learned potential PET-MAD, 64 runs (162 atoms): 1,805 to 4,701 s each on 4 vCPUs (AMD EPYC, Intel Xeon).", "r²SCAN relaxation, 128 runs (162 atoms): 118 to 1,779 s each on 16 vCPUs (AMD EPYC, Intel Xeon).", "HSE06 single point, 4 runs (162 atoms): 430 to 992 s each on 16 vCPUs (AMD EPYC, Intel Xeon)."]}